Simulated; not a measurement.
{"formula": "LuScO2I2", "space_group": "C2/m", "property": "orbital make-up of the electronic states", "method": {"name": "r²SCAN+rVV10, with Löwdin's projections of the states", "program": "our DFT code", "known_error": "In our tests on 61 crystals, our DFT code and VASP agreed within 0.05 eV on a centre and 1 point on a share nine times in ten, but another choice of orbitals often changes a share by 10 to 60% of itself, and typically moves a centre by 0.1 eV, or by 0.3 for an early metal's d and 0.7 for a metal's p."}, "notes": ["Our DFT code projects the states on free atoms' orbitals, made orthogonal by Löwdin's method, and our own script averages over energy, so counts and shares are approximate.", "A shell's centre is the mean energy of the middle 80% of its filled states, over all its element's atoms, and its marks are the means around their 10% and 90% points. Its count includes its share of the bonds, so a formally empty shell has one too.", "What a shell has below the lowest energy that is counted, as in the 2s bands of N, O and F, is left out, so its count can be short.", "Energies are from the valence-band top, and states are counted down to −12 eV. A shell may have gaps between its marks, so its centre is a mean and needn't be a level. Weight in a distant band can pull a mark far out, and the centre too.", "The shares of the highest filled and the lowest empty state are means over any states that are degenerate with them. Those within 0.3 eV can differ, since a flatter band nearby can outweigh that state.", "The rest of the states lies in shells that aren't named, such as most elements' outer s, or in no orbital, as between the atoms. Most metals' empty p shells aren't projected on, so their neighbours' counts and shares take in part of that weight.", "The d shells of Lu and Sc are wide enough to take in part of the neighbours' states, so their weight in the filled states can be too high.", "r²SCAN puts Lu's filled 4f levels too high, so their centre is too shallow.", "These states are calculated without spin–orbit coupling, which would split I 5p and Lu 4f.", "The remaining notes are on the crystal's structure and ground state.", "The gap in r²SCAN+rVV10 is typically 20 to 30% too narrow, by our tests.", "With spin–orbit coupling a gap in r²SCAN+rVV10 is usually too narrow, so it needn't be nearer the real one than the gap without."], "structure": {"cell": {"a": 19.478, "b": 3.913, "c": 7.362, "beta": 91.58}, "sites": [["Lu", "4i", 0.1937, 0, 0.1226], ["Sc", "4i", 0.2042, 0, 0.6219], ["O", "4i", 0.2555, 0, 0.3769], ["O", "4i", 0.2541, 0, 0.8745], ["I", "4i", 0.0818, 0, 0.8354], ["I", "4i", 0.3998, 0, 0.6466]], "relaxed_in": "r²SCAN+rVV10", "starting_structure": "a calculated one, made by putting other elements into a structure from the Materials Project or the Crystallography Open Database and relaxing it with the learned potential PET-OMat"}, "values": {"filled_shells": {"Lu 5d": {"electrons_per_atom": 1.4, "centre_eV": -3.85, "lower_mark_eV": -6.1, "upper_mark_eV": -1.5}, "Lu 4f": {"electrons_per_atom": 14.0, "centre_eV": -3.75, "lower_mark_eV": -4.2, "upper_mark_eV": -3.4}, "Sc 3d": {"electrons_per_atom": 1.3, "centre_eV": -3.97, "lower_mark_eV": -5.5, "upper_mark_eV": -1.6}, "O 2p": {"electrons_per_atom": 4.9, "centre_eV": -4.19, "lower_mark_eV": -5.5, "upper_mark_eV": -2.4}, "I 5p": {"electrons_per_atom": 5.3, "centre_eV": -1.88, "lower_mark_eV": -3.3, "upper_mark_eV": -0.8}}, "shares_within_0.3_eV_of_the_valence_band_top_percent": {"I 5p": 93, "Lu 5d": 2, "Sc 3d": 2, "O 2p": 1, "the rest": 1}, "shares_within_0.3_eV_of_the_conduction_band_bottom_percent": {"Sc 3d": 83, "Lu 5d": 6, "O 2p": 4, "I 5p": 3, "the rest": 4}, "shares_of_the_highest_filled_state_percent": {"I 5p": 94, "Lu 5d": 2, "O 2p": 2, "Sc 3d": 2, "the rest": 1}, "shares_of_the_lowest_empty_state_percent": {"Sc 3d": 81, "Lu 5d": 7, "O 2p": 3, "I 5p": 2, "the rest": 7}}, "ground_state": {"method": "r²SCAN+rVV10", "program": "our DFT code", "energy_above_hull_meV_per_atom": 7, "magnetic_order": "none"}, "run_times": {"this_property": ["Our DFT code, r²SCAN+rVV10 single point with density of states (12 atoms, 196 k-points, 1,800-point k-mesh for the density of states): 2.4 min on 16 vCPUs (Intel Xeon)."]}}